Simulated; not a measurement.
{"formula": "C23H16", "space_group": "P2_1", "property": "Bader charges", "method": {"name": "r²SCAN+rVV10, with Bader's analysis of the density", "program": "our DFT code", "known_error": "In our tests on over 100 crystals, our DFT code's and VASP's mean charges of an element differed by 0.01 e in the median, and by about 0.3 e at most, in perchlorates, where our DFT code's match a calculation with all the electrons."}, "notes": ["Sites are numbered by element in the order of the structure's list, and are given only where an element's atoms differ by 0.05 e or more.", "A Bader charge is not an oxidation state: in a salt it's usually smaller, and in an alloy it also counts how the atoms share the space.", "Our own script averages the atoms' charges, and gives any maximum of the density on a bond between two like atoms of a non-metal or metalloid to those atoms.", "The remaining notes are on the crystal's structure and ground state.", "In a crystal of molecules, the gap in r²SCAN+rVV10 was typically 35 to 45% narrower than by G₀W₀ in our tests."], "structure": {"cell": {"a": 10.239, "b": 5.872, "c": 12.581, "beta": 107.81}, "sites": [["C", "2a", 0.002, -0.0172, 0.259], ["C", "2a", 0.0049, 0.2746, 0.3957], ["C", "2a", 0.0435, 0.5672, 0.6552], ["C", "2a", 0.0946, 0.1124, 0.2237], ["C", "2a", 0.1015, 0.4012, 0.3625], ["C", "2a", 0.109, 0.9145, 0.044], ["C", "2a", 0.1432, 0.0837, 0.1272], ["C", "2a", 0.1453, 0.3197, 0.2759], ["C", "2a", 0.1587, 0.9333, 0.9547], ["C", "2a", 0.2236, 0.2696, 0.1199], ["C", "2a", 0.2416, 0.12, 0.9444], ["C", "2a", 0.238, 0.4305, 0.2166], ["C", "2a", 0.2744, 0.2948, 0.0282], ["C", "2a", 0.2902, 0.1408, 0.8512], ["C", "2a", 0.3502, 0.0301, 0.5634], ["C", "2a", 0.3529, 0.4836, 0.0138], ["C", "2a", 0.3657, 0.3272, 0.8395], ["C", "2a", 0.3848, 0.8295, 0.6245], ["C", "2a", 0.3836, 0.466, 0.2921], ["C", "2a", 0.3968, 0.5, 0.9211], ["C", "2a", 0.4189, 0.6671, 0.3532], ["C", "2a", 0.449, 0.1986, 0.5744], ["C", "2a", 0.4831, 0.2973, 0.3041], ["H", "2a", 0.0334, 0.8395, 0.5388], ["H", "2a", 0.0387, 0.3244, 0.7822], ["H", "2a", 0.0426, 0.7739, 0.0492], ["H", "2a", 0.1191, 0.4713, 0.6293], ["H", "2a", 0.135, 0.8051, 0.8896], ["H", "2a", 0.1384, 0.5631, 0.4022], ["H", "2a", 0.1965, 0.5984, 0.1857], ["H", "2a", 0.2473, 0.0553, 0.5072], ["H", "2a", 0.2656, 0.0075, 0.7883], ["H", "2a", 0.3087, 0.6969, 0.6168], ["H", "2a", 0.3427, 0.8004, 0.3443], ["H", "2a", 0.3779, 0.6168, 0.0763], ["H", "2a", 0.4017, 0.34, 0.7671], ["H", "2a", 0.4238, 0.3552, 0.5267], ["H", "2a", 0.4555, 0.6477, 0.9111], ["H", "2a", 0.4564, 0.1402, 0.2571]], "relaxed_in": "r²SCAN+rVV10", "starting_structure": "a measured one from the Crystallography Open Database"}, "values": {"mean_charges_e": {"C": -0.04, "H": 0.05}, "charges_of_unlike_sites_e": {"C1": -0.04, "C2": -0.05, "C3": -0.05, "C4": -0.04, "C5": -0.04, "C6": -0.05, "C7": -0.04, "C8": -0.04, "C9": -0.04, "C10": -0.04, "C11": -0.03, "C12": 0.03, "C13": -0.01, "C14": -0.04, "C15": -0.05, "C16": -0.04, "C17": -0.05, "C18": -0.04, "C19": -0.03, "C20": -0.04, "C21": -0.05, "C22": -0.05, "C23": -0.04}, "mean_basin_volumes_Å3": {"C": 10.8, "H": 6.8}}, "ground_state": {"method": "r²SCAN+rVV10", "program": "our DFT code", "energy_above_hull_meV_per_atom": 148, "magnetic_order": "none"}, "run_times": {"this_property": ["Our DFT code, r²SCAN+rVV10 single point with Bader charges (78 atoms, 60 k-points): 68 s on 16 vCPUs (Intel Xeon)."]}}